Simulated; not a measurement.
{"formula": "Cs2NpTe3", "space_group": "Cmcm", "property": "Mössbauer parameters", "of": {"nucleus": "237Np"}, "method": {"name": "r²SCAN+rVV10", "program": "dft", "known_error": "In our tests its isomer shifts missed 6 measured ones by 6 mm/s on average, of a range of 92."}, "notes": ["The parameters are for atoms at rest. They are calculated with harder PAW data than usual. Velocities are for the γ ray of 59.54 keV. The coupling is eQVzz, for the ground level's tabulated quadrupole moment Q of +3886 mb (Stone, IAEA, INDC(NDS)-0833, 2021).", "The isomer shift is against NpAl₂, from the density at the nucleus by a straight line that is fitted to the measured shifts of 6 sites. So few sites, of which only one is in a metal, make the known error itself unsure. The one of Np(VI) was missed by 16 mm/s when it was left out of the fit. We haven't compared this nucleus's calculated couplings with measured ones.", "Spin–orbit coupling is left out, which can move the gradients at and beside Np and Te. In our tests it moved some heavy elements' by next to nothing, and Bi's in Bi₂Se₃ by over half.", "The gradients are those of the magnetic state, whose order, uneven filling of the orbitals or slight distortion can give a site a gradient or an asymmetry that the structure's symmetry forbids.", "The remaining notes are on the crystal's structure and ground state.", "A partly filled 5f shell has several states in r²SCAN, and a calculation can end in one that is up to 0.1 eV per atom above the lowest, with another gap and another ranking of the magnetic orders.", "The ground state's moments on neptunium are the spins alone, without the orbital moments that spin–orbit coupling brings. The real moments on neptunium, and their order, may be quite different, or they may vanish.", "The ground state's band edges weren't searched for again with spin–orbit coupling, so its gap with that may be too wide. The ground state's two gaps alone don't show whether spin–orbit coupling has inverted the bands.", "r²SCAN+rVV10 can choose the wrong magnetic order, or give one to a crystal that really has none."], "caution": "The crystal's structure or ground state is in some doubt; see the notes after the results.", "structure": {"cell": {"a": 14.541, "b": 10.955, "c": 7.052}, "sites": [["Cs", "8g", 0.1431, 0.1642, 0.25], ["Np", "4c", 0, 0.6009, 0.25], ["Te", "4c", 0, 0.8663, 0.25], ["Te", "8e", 0.3444, 0, 0]], "relaxed_in": "r²SCAN+rVV10", "starting_structure": "a calculated one, made by putting other elements into a structure from the Materials Project or the Crystallography Open Database and relaxing it with the learned potential PET-OMat"}, "values": {"sites": {"Np": {"isomer_shift_mm_per_s": 13, "quadrupole_coupling_mm_per_s": null}}}, "ground_state": {"method": "r²SCAN+rVV10", "program": "dft", "energy_above_hull_meV_per_atom": 129, "magnetic_order": "antiferromagnetic"}, "notes_on_the_results": {"notes": ["At Np the calculation gives a quadrupole coupling eQVzz of +21.45 mm/s, from Vzz = +11.0 along c and η = 0.94, with Vzz in 10²¹ V/m².", "No quadrupole coupling is given as a value, since the f shell may be partly filled, and this calculation can't be relied on for which of its orbitals are filled.", "No hyperfine field is given, since at Np it usually comes mostly from the 5f electrons' orbital moment, which needs spin–orbit coupling.", "The remaining notes are on the crystal's structure and ground state.", "The crystal's relaxation moved far from the starting structure.", "The crystal's relaxation began in space group Cmc2_1 with 12 atoms in the primitive cell, and ended within 0.03 Å of the higher symmetry of space group Cmcm.", "Another structure of this formula, one from Alexandria in space group C2/m, lies 53 meV per atom below the crystal.", "In its magnetic order, a distortion strains the crystal by up to 0.6% and shifts atoms by up to 0.04 Å, which is averaged out in the structure that is given.", "In r²SCAN+rVV10, a gap as narrow as this crystal's is often half the real one, or less."]}, "run_times": {"this_property": ["r²SCAN+rVV10 single point with electric field gradients (24 atoms, 36 k-points, spin-polarised, 800 eV cutoff): 21 min on 32 vCPUs (Intel Xeon)."]}}